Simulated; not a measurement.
{"formula": "CsAgScCl6", "space_group": "C2", "property": "effective masses", "method": {"name": "r²SCAN+rVV10 without spin–orbit coupling or phonons, as the bare bands' conductivity masses, averaged over each edge's carriers at 300 K", "program": "The DFT code and BoltzTraP2 26.3.1"}, "notes": ["A carrier's mass is the harmonic mean over directions.", "The distance to the next band is the least at one k-point, among the states within 0.1 eV of the edge.", "A density-of-states mass is that of one band with both spins which would hold as many carriers.", "The moments are held in their order, which a real crystal may have lost at 300 K. Another order, even of nearly the same energy, can halve or double a heavy mass.", "Coordinates of k are in the reciprocal axes of the conventional cell.", "The remaining notes are on the crystal's structure and ground state.", "Without a U, the gap in r²SCAN+rVV10 of a compound with moments on an open d shell can be several times too narrow.", "r²SCAN+rVV10 can choose the wrong magnetic order, or give one to a crystal that really has none."], "caution": "Some of these results are doubtful; see the notes after them.", "values": {"electron_mass_mₑ": 8.1, "electron_masses_by_direction_mₑ": {"at 7° from [101]": 5.1, "along b": 7.5, "along [10−1]": 24}, "electron_density_of_states_mass_mₑ": 5.5, "effective_density_of_conduction_states_at_300_K_per_cm3": 3.3e+20, "conduction_bottom_at": "zone-boundary point k = (0, 1, 0.5)", "distance_to_the_next_conduction_band_of_its_spin_eV": 3.03, "distance_to_the_conduction_bottom_of_the_other_spin_eV": 3.12, "hole_mass_mₑ": 5.9, "hole_masses_by_direction_mₑ": {"along b": 2.6, "at 13° from [101]": 11, "at 6° from [10−1]": 25}, "hole_density_of_states_mass_mₑ": 3.8, "effective_density_of_valence_states_at_300_K_per_cm3": 1.9e+20, "valence_top_at": "Γ", "distance_to_the_next_valence_band_of_its_spin_eV": 0.41, "distance_to_the_valence_top_of_the_other_spin_eV": 0.33}, "structure": {"cell": {"a": 6.886, "b": 10.942, "c": 7.696, "beta": 94}, "sites": [["Cs", "2a", 0, 0, 0], ["Ag", "2b", 0, 0.3072, 0.5], ["Sc", "2b", 0, 0.6522, 0.5], ["Cl", "4c", 0.123, 0.4739, 0.6914], ["Cl", "4c", 0.1631, 0.7856, 0.713], ["Cl", "4c", 0.1953, 0.1501, 0.6656]], "relaxed_in": "r²SCAN+rVV10", "starting_structure": "a calculated one from the Alexandria database"}, "ground_state": {"method": "r²SCAN+rVV10", "program": "dft", "energy_above_hull_meV_per_atom": 76, "magnetic_order": "ferromagnetic", "kind_of_order_is_decided_in_this_method": false}, "notes_on_the_results": {"notes": ["The gap of these bands, 0.55 eV, is well under HSE06's, 1.50, so their edges may be other states than the real ones, or have other shapes.", "The remaining notes are on the crystal's structure and ground state.", "The magnetic order is undecided, since the lowest states are too close to rank with confidence.", "The gap depends on the order: in r²SCAN+rVV10 and on the same k-points, another state, with opposed spins and no net moment, has a gap that is 0.05 eV wider."], "on_the_method": {"known_error": "We have no test on magnets or on bands as narrow as its electrons' and holes', whose masses depend strongly on the functional, and whose real carriers often hop as small polarons."}}, "run_times": {"this_property": ["r²SCAN+rVV10 single point with band energies, 6 runs (9 atoms, 196 k-points, spin-polarised): from 19 s (bands at 82 k-points) to 88 s (bands at 290 k-points) on 16 vCPUs, summing to 5.5 min.", "BoltzTraP2, band interpolation and Boltzmann transport (9 atoms, 4 bands, 387 irreducible k-points): 4 s on 4 vCPUs (AMD EPYC).", "Together these used 88 vCPU-minutes."]}}